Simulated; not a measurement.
{"material": "amorphous SiO₂/largely crystalline HfO₂ with an oxide layer of 75% Al and 25% Li", "family": "dipole layers between amorphous silica and largely crystalline hafnia", "design": {"dopant": "Al", "codopant": "Li", "share": 25}, "added_cations_1e14_per_cm2": {"Al": 5.44, "Li": 1.81}, "method": "Learned potentials made this structure. NEP89 quenched the two films, and PET-MAD relaxed them, and then, with every mass set to 25 u, melted the middle of the stack at 5000 K, held it at 3200 K for 4.5 ps, cooled it to 1400 K in 9 ps and then to 100 K, and relaxed it. r²SCAN at 500 eV (PAW, Γ point, dipole correction) then relaxed it for up to 12 steps, towards 0.12 eV/Å. Atoms tagged 0 stayed where the potentials put them, and those tagged 2 moved as one body. The undoped stacks' and crystalline oxides' values were calculated beforehand in the DFT code, with the same PAW files. A threshold shift is the vacuum step of a blank, which is the same stack with a layer of HfO₂, less this stack's.", "check_against_measurements": "This method missed its check: for six elements, differences between mean shifts were 0.32 V off, where 0.25 was allowed and predicting no change gives 0.44. That supports a large change's direction, and not its size. The other quantities are unchecked. Measured with Al alone, in other stacks: +40 mV for each 10¹⁴/cm² (Suarez-Segovia et al., IEEE Electron Device Letters), and +0.12 V for 0.56 nm of its oxide (Zheng et al., IEEE Transactions on Electron Devices, 2022). No measured shift was compared for Li.", "limits": "There is no silicon channel, gate metal or fixed charge, and the layer was put at the interface by hand. The potentials have no explicit long-range electrostatics. PET-MAD's energies favour large dipoles more than r²SCAN's do, so it probably exaggerates differences between layers. The slab's free faces can set its gap. The melt's height is fixed by an assumed volume for each oxide, which the added thickness mostly repeats.", "note": "This is one small glass. Its step scatters from glass to glass by 0.6 to 1.2 V, depending on the layer, so only the mean of many is a prediction. A state's shares are as the DFT code divides it among the atoms, and another division would give other shares.", "zero_of_the_shifts": "The blank only adds HfO₂ to HfO₂, which should shift nothing, yet its vacuum step lies 0.26 ± 0.05 V from that of the stack with no layer, for an unknown cause. So the zero of these shifts is unsure by about that much, and those from the blank were mostly more negative than the measured ones.", "threshold_shift_of_all_cells_V": {"mean": -0.305, "standard_error": 0.081, "cells": 128, "mean_from_the_stack_with_no_layer": -0.041}, "r2SCAN": {"vacuum_step_hafnia_less_silica_eV": -1.611, "slab_gap_eV": 4.198, "highest_filled_state_shares": {"O": 0.95, "Si": 0.03, "Hf": 0.0, "Li": 0.0, "Al": 0.02}, "lowest_empty_state_shares": {"O": 0.4, "Si": 0.0, "Hf": 0.6, "Li": 0.0, "Al": 0.0}, "threshold_shift_V": 0.595, "largest_force_left_eV_per_angstrom": 0.763, "dopants": {"Al": {"effective_coordination_number": 4.11, "oxygen_bond_angstrom": 1.792, "share_of_its_oxygens_on_Si": 0.5, "share_of_its_oxygens_on_Hf": 0.5}, "Li": {"effective_coordination_number": 2.64, "oxygen_bond_angstrom": 2.051, "share_of_its_oxygens_on_Si": 1.0, "share_of_its_oxygens_on_Hf": 0.17}}, "Si_O_Si_bridges": 41, "oxygens_on_one_Si": 14, "O_O_bonds": 0}, "structure_from_the_learned_potentials": {"cell_angstrom": [10.5, 10.5, 28.0], "elements": "O Si O O O Si Si Si Si O O Si O O O O Si O O O O O O Si O Si O O O O O Si O O O O Si O O Si O O Si O Si Si O O O Si Si Si Si O Si Si O Si O O O Si Si O O O O O O O O O O Hf O O O Hf Hf Hf O O O Hf O O O O Hf Hf Hf Hf O Hf Hf O O O O O Hf Hf O O O Hf Hf Hf O O O O O O O Hf O O O O O O O Hf O O Hf Hf Hf O O Hf O O O O Hf O O O O O O Hf O Li Al Al O O Al O O Al Al O Al O O O Li O", "tags": "100111011111110000011000110101110111101010111000010100011101000001110001222211122121211111112122112221212221222211121112211212122111221122112212111111111111111111", "positions_angstrom": [[4.501, 10.13, 12.152], [4.524, 10.298, 5.804], [1.972, 4.996, 6.35], [3.11, 10.419, 9.733], [3.673, 3.7, 13.167], [5.15, 3.438, 12.555], [3.104, 3.962, 6.92], [0.877, 9.35, 13.341], [5.683, 9.568, 11.23], [9.961, 6.944, 10.64], [1.875, 8.259, 14.05], [1.683, 10.225, 10.468], [0.918, 1.165, 10.344], [10.087, 3.459, 10.598], [4.598, 0.019, 7.442], [3.506, 0.895, 5.141], [0.924, 6.164, 6.816], [7.426, 4.479, 6.197], [9.435, 8.549, 8.514], [3.212, 7.027, 12.082], [7.006, 10.48, 11.534], [1.912, 10.171, 6.746], [0.801, 6.593, 8.385], [9.848, 1.529, 6.148], [9.994, 8.574, 12.984], [10.072, 0.036, 15.713], [3.828, 8.836, 5.58], [9.314, 1.333, 11.985], [4.62, 3.964, 6.253], [0.85, 6.095, 12.862], [4.656, 6.117, 9.961], [0.046, 7.703, 9.356], [3.237, 8.404, 8.099], [5.435, 1.845, 12.975], [5.442, 5.701, 12.397], [2.903, 5.916, 14.572], [4.579, 0.542, 13.518], [7.57, 10.186, 7.398], [1.086, 2.752, 12.546], [2.565, 8.672, 6.624], [1.041, 8.912, 9.807], [9.697, 3.078, 6.555], [0.141, 2.118, 11.407], [5.769, 7.992, 11.59], [4.699, 6.753, 11.475], [2.15, 1.126, 6.024], [9.974, 0.565, 7.462], [9.91, 5.659, 6.432], [6.497, 2.114, 6.784], [4.753, 4.564, 9.418], [7.138, 0.727, 6.214], [8.115, 0.994, 10.917], [8.919, 4.444, 6.903], [8.658, 4.427, 8.522], [4.135, 9.626, 8.727], [8.553, 3.826, 10.018], [5.455, 9.474, 9.622], [2.251, 6.769, 13.408], [6.092, 4.233, 8.4], [1.635, 9.971, 12.072], [2.488, 2.455, 6.92], [8.942, 10.105, 8.28], [6.124, 3.7, 6.856], [1.508, 7.546, 6.142], [8.492, 1.073, 5.369], [7.902, 4.969, 10.893], [8.799, 0.141, 9.758], [0.484, 0.042, 14.393], [3.309, 4.565, 8.386], [6.03, 0.002, 5.268], [0.724, 1.404, 5.291], [4.947, 3.634, 10.807], [3.598, 2.795, 21.041], [5.348, 3.912, 21.322], [0.101, 5.322, 20.84], [5.341, 5.282, 22.791], [8.928, 9.4, 15.671], [6.872, 0.076, 18.694], [7.267, 5.461, 18.692], [7.1, 1.329, 22.432], [7.098, 0.072, 20.85], [1.684, 1.556, 18.646], [1.847, 0.032, 22.804], [5.425, 2.918, 17.442], [7.095, 8.046, 21.033], [5.226, 9.517, 19.246], [1.539, 3.032, 15.288], [0.122, 7.267, 17.203], [1.912, 8.235, 17.54], [3.619, 0.398, 18.705], [0.056, 5.526, 18.725], [2.058, 3.196, 17.424], [3.586, 5.322, 20.841], [7.215, 5.048, 15.272], [8.851, 3.91, 21.325], [8.844, 5.285, 22.792], [1.818, 9.472, 19.18], [5.37, 4.142, 19.078], [8.853, 0.033, 22.802], [5.348, 0.033, 22.805], [5.345, 9.163, 21.332], [3.808, 5.839, 18.796], [3.595, 0.071, 20.848], [3.496, 9.651, 17.119], [0.1, 2.795, 21.043], [3.591, 6.574, 22.426], [1.848, 3.913, 21.329], [0.065, 0.408, 18.857], [0.1, 0.073, 20.844], [0.094, 8.047, 21.036], [5.352, 2.475, 22.852], [1.84, 7.726, 22.856], [8.945, 4.273, 19.265], [7.437, 3.878, 17.192], [5.35, 1.47, 18.997], [3.599, 1.326, 22.432], [8.831, 6.763, 18.994], [7.795, 6.392, 16.711], [3.136, 1.062, 13.972], [1.851, 2.475, 22.859], [5.346, 7.723, 22.854], [3.594, 7.171, 16.918], [6.846, 1.42, 17.035], [7.093, 6.576, 22.421], [0.149, 4.08, 17.157], [7.091, 5.321, 20.836], [5.117, 8.668, 16.167], [8.846, 9.163, 21.328], [0.1, 1.324, 22.432], [8.834, 9.445, 19.013], [1.951, 6.772, 18.916], [8.721, 8.07, 17.384], [7.102, 2.796, 21.038], [8.841, 7.725, 22.853], [6.79, 9.06, 17.226], [1.795, 4.218, 19.184], [1.844, 9.163, 21.329], [3.593, 8.046, 21.042], [5.401, 4.313, 15.798], [3.441, 4.664, 17.17], [1.845, 5.283, 22.802], [8.849, 2.476, 22.859], [8.913, 1.492, 18.642], [0.094, 6.577, 22.426], [9.623, 1.659, 16.014], [8.383, 8.512, 13.996], [7.164, 5.396, 12.347], [4.173, 5.738, 15.735], [8.284, 6.44, 13.235], [5.596, 6.63, 18.693], [9.828, 6.916, 12.377], [5.553, 6.884, 15.299], [0.451, 10.045, 17.025], [2.417, 2.62, 13.751], [8.354, 2.328, 17.217], [6.63, 3.981, 13.317], [10.334, 3.387, 15.523], [8.906, 4.097, 14.936], [3.684, 1.957, 17.173], [7.704, 2.42, 10.237], [0.998, 4.594, 11.67], [5.191, 10.03, 14.696]]}, "structure_after_r2SCAN": {"cell_angstrom": [10.5, 10.5, 28.0], "elements": "O Si O O O Si Si Si Si O O Si O O O O Si O O O O O O Si O Si O O O O O Si O O O O Si O O Si O O Si O Si Si O O O Si Si Si Si O Si Si O Si O O O Si Si O O O O O O O O O O Hf O O O Hf Hf Hf O O O Hf O O O O Hf Hf Hf Hf O Hf Hf O O O O O Hf Hf O O O Hf Hf Hf O O O O O O O Hf O O O O O O O Hf O O Hf Hf Hf O O Hf O O O O Hf O O O O O O Hf O Li Al Al O O Al O O Al Al O Al O O O Li O", "tags": "100111011111110000011000110101110111101010111000010100011101000001110001222211122121211111112122112221212221222211121112211212122111221122112212111111111111111111", "positions_angstrom": [[4.502, 9.95, 12.164], [4.524, 10.298, 5.804], [1.972, 4.996, 6.35], [3.116, 10.51, 9.652], [3.811, 3.684, 12.998], [5.215, 3.272, 12.309], [3.104, 3.962, 6.92], [0.884, 9.495, 13.184], [5.732, 9.536, 11.218], [10.04, 7.012, 10.66], [1.869, 8.417, 13.905], [1.671, 10.305, 10.321], [0.88, 1.241, 10.253], [10.032, 3.522, 10.62], [4.598, 0.019, 7.442], [3.506, 0.895, 5.141], [0.924, 6.164, 6.816], [7.426, 4.479, 6.197], [9.435, 8.549, 8.514], [3.229, 7.128, 11.937], [7.081, 10.439, 11.583], [1.912, 10.171, 6.746], [0.801, 6.593, 8.385], [9.848, 1.529, 6.148], [9.948, 8.765, 12.907], [10.272, 0.638, 15.373], [3.828, 8.836, 5.58], [9.324, 1.35, 11.965], [4.62, 3.964, 6.253], [0.831, 6.222, 12.868], [4.723, 6.07, 9.997], [0.073, 7.734, 9.33], [3.237, 8.404, 8.099], [5.42, 1.694, 12.668], [5.48, 5.853, 12.564], [3.026, 6.124, 14.39], [4.602, 0.515, 13.424], [7.57, 10.186, 7.398], [1.123, 2.82, 12.464], [2.565, 8.672, 6.624], [1.059, 8.981, 9.662], [9.697, 3.078, 6.555], [0.144, 2.172, 11.364], [5.9, 7.958, 11.457], [4.764, 6.766, 11.478], [2.15, 1.126, 6.024], [9.974, 0.565, 7.462], [9.91, 5.659, 6.432], [6.497, 2.114, 6.784], [4.743, 4.562, 9.363], [7.138, 0.727, 6.214], [8.105, 1.028, 10.896], [8.919, 4.444, 6.903], [8.658, 4.427, 8.522], [4.135, 9.626, 8.727], [8.508, 3.871, 10.009], [5.464, 9.548, 9.618], [2.27, 6.939, 13.272], [6.092, 4.233, 8.4], [1.675, 10.0, 11.898], [2.488, 2.455, 6.92], [8.942, 10.105, 8.28], [6.124, 3.7, 6.856], [1.508, 7.546, 6.142], [8.492, 1.073, 5.369], [7.89, 5.129, 10.735], [8.779, 0.164, 9.748], [0.653, 0.34, 14.072], [3.309, 4.565, 8.386], [6.03, 0.002, 5.268], [0.724, 1.404, 5.291], [4.902, 3.564, 10.652], [3.857, 3.708, 20.661], [5.607, 4.824, 20.942], [0.36, 6.234, 20.46], [5.6, 6.195, 22.411], [9.019, 10.151, 15.318], [7.178, 0.99, 18.273], [7.505, 6.319, 18.374], [7.36, 2.241, 22.051], [7.357, 0.985, 20.47], [1.876, 2.375, 18.257], [2.106, 0.945, 22.423], [5.622, 3.73, 17.142], [7.354, 8.958, 20.652], [5.495, 10.376, 18.856], [1.785, 3.435, 15.038], [0.372, 7.948, 16.869], [2.128, 8.986, 17.22], [3.874, 1.149, 18.327], [0.319, 6.341, 18.324], [2.335, 3.922, 17.063], [3.845, 6.235, 20.46], [7.439, 5.872, 15.108], [9.11, 4.823, 20.945], [9.104, 6.198, 22.412], [2.055, 10.337, 18.814], [5.584, 5.057, 18.795], [9.112, 0.946, 22.422], [5.607, 0.946, 22.425], [5.604, 10.076, 20.952], [4.007, 6.602, 18.391], [3.854, 0.984, 20.468], [3.77, 10.263, 16.861], [0.359, 3.708, 20.662], [3.85, 7.486, 22.046], [2.107, 4.826, 20.948], [0.237, 1.267, 18.458], [0.359, 0.986, 20.464], [0.353, 8.96, 20.655], [5.611, 3.388, 22.471], [2.099, 8.639, 22.475], [9.231, 5.15, 18.873], [7.52, 4.712, 17.042], [5.627, 2.317, 18.646], [3.858, 2.239, 22.051], [9.066, 7.632, 18.692], [8.119, 7.19, 16.416], [3.187, 1.099, 13.886], [2.11, 3.388, 22.479], [5.605, 8.636, 22.473], [3.69, 7.76, 16.555], [7.016, 2.235, 16.551], [7.352, 7.489, 22.041], [0.509, 4.887, 16.707], [7.35, 6.234, 20.456], [5.405, 9.069, 16.25], [9.105, 10.076, 20.948], [0.359, 2.237, 22.052], [9.131, 10.326, 18.713], [2.19, 7.614, 18.646], [9.025, 8.911, 17.105], [7.361, 3.709, 20.658], [9.1, 8.638, 22.472], [7.14, 9.811, 17.039], [2.105, 5.079, 18.773], [2.103, 10.076, 20.949], [3.852, 8.959, 20.661], [5.718, 4.866, 15.294], [3.888, 5.256, 16.852], [2.104, 6.196, 22.422], [9.108, 3.389, 22.478], [9.092, 2.347, 18.052], [0.353, 7.49, 22.045], [9.944, 2.233, 15.596], [8.338, 10.01, 13.527], [7.118, 5.309, 12.218], [4.454, 6.214, 15.331], [8.295, 6.327, 13.175], [5.781, 7.51, 18.08], [9.795, 7.067, 12.385], [5.806, 7.385, 15.129], [0.59, 10.646, 16.722], [2.538, 2.686, 13.588], [8.504, 3.194, 16.543], [6.703, 3.745, 12.783], [10.629, 3.951, 15.211], [8.908, 4.357, 15.102], [3.927, 2.637, 16.83], [7.683, 2.451, 10.235], [0.887, 4.779, 11.501], [5.412, 10.225, 14.611]]}, "run_times": ["melt and quench of 2 cells with the learned potential PET-MAD, 64 runs (162 atoms): 2,732 to 5,122 s each on 4 vCPUs (AMD EPYC, Intel Xeon).", "r²SCAN relaxation, 128 runs (162 atoms): 128 to 1,038 s each on 16 vCPUs (AMD EPYC, Intel Xeon).", "HSE06 single point, 4 runs (162 atoms): 562 to 957 s each on 16 vCPUs (AMD EPYC, Intel Xeon)."]}